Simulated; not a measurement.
{"formula": "C8H2Cl2N2O2", "space_group": "Pnma", "property": "Bader charges", "method": {"name": "r²SCAN+rVV10, with Bader's analysis of the density", "program": "our DFT code", "known_error": "In our tests on over 100 crystals, our DFT code's and VASP's mean charges of an element differed by 0.01 e in the median, and by about 0.3 e at most, in perchlorates, where our DFT code's match a calculation with all the electrons."}, "notes": ["Sites are numbered by element in the order of the structure's list, and are given only where an element's atoms differ by 0.05 e or more.", "A Bader charge is not an oxidation state: in a salt it's usually smaller, and in an alloy it also counts how the atoms share the space.", "Our own script averages the atoms' charges, and gives any maximum of the density on a bond between two like atoms of a non-metal or metalloid to those atoms.", "The remaining notes are on the crystal's structure and ground state.", "In a crystal of molecules, the gap in r²SCAN+rVV10 was typically 35 to 45% narrower than by G₀W₀ in our tests."], "structure": {"cell": {"a": 16.314, "b": 6.235, "c": 8.446}, "sites": [["C", "4c", 0.0321, 0.25, 0.1045], ["C", "4c", 0.2778, 0.25, 0.4658], ["C", "4c", 0.3084, 0.25, 0.3093], ["C", "4c", 0.3308, 0.25, 0.5955], ["C", "4c", 0.3935, 0.25, 0.2892], ["C", "4c", 0.4166, 0.25, 0.5755], ["C", "4c", 0.4256, 0.25, 0.1343], ["C", "4c", 0.4468, 0.25, 0.4208], ["H", "4c", 0.203, 0.25, 0.195], ["H", "4c", 0.4496, 0.25, 0.801], ["O", "4c", 0.263, 0.25, 0.1792], ["O", "4c", 0.4713, 0.25, 0.6915], ["N", "4c", 0.1017, 0.25, 0.1295], ["N", "4c", 0.452, 0.25, 0.0075], ["Cl", "4c", 0.174, 0.25, 0.4932], ["Cl", "4c", 0.2932, 0.25, 0.7844]], "relaxed_in": "r²SCAN+rVV10", "starting_structure": "a measured one from the Crystallography Open Database"}, "values": {"mean_charges_e": {"C": 0.5, "H": 0.66, "O": -1.22, "N": -1.3, "Cl": -0.16}, "charges_of_unlike_sites_e": {"C1": 0.97, "C2": 0.15, "C3": 0.74, "C4": 0.15, "C5": 0.16, "C6": 0.74, "C7": 0.97, "C8": 0.16}, "mean_basin_volumes_Å3": {"C": 9.0, "H": 1.5, "O": 16.7, "N": 21.6, "Cl": 27.9}}, "ground_state": {"method": "r²SCAN+rVV10", "program": "our DFT code", "energy_above_hull_meV_per_atom": 306, "magnetic_order": "none"}, "notes_on_the_results": {"notes": ["The basins leave out 4% of the cell, where the density is under 0.001 electrons per bohr³.", "The remaining notes are on the crystal's structure and ground state.", "Its volume ends 6% smaller than in the measured structure from which it began. The calculation leaves out thermal and zero-point expansion."]}, "run_times": {"this_property": ["Our DFT code, r²SCAN+rVV10 single point with Bader charges (64 atoms, 48 k-points): 58 s on 16 vCPUs (Intel Xeon)."]}}